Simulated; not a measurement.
{"formula": "RhPt3Ge2", "space_group": "Pmc2_1", "property": "relaxed structure and formation energy", "method": {"name": "r²SCAN", "program": "our DFT code", "known_error": "On alloys and other crystals with few anions or none in our tests, it missed measured formation enthalpies by 0.05 eV per atom and volumes by 1.5% on average. Its competing phases and elements may have used any of our builds. Put on one zero, their energies agreed within 0.13 meV per atom in nine of ten, but about one magnetic run in fifty ended in another state."}, "notes": ["A learned potential took the relaxation's first steps, and DFT finished it. No distortion of lower symmetry was looked for, except any that an order of spins or orbitals brings, so the crystal may be unstable against one.", "The values with spin–orbit coupling rest on a further run, with no atom moved. All the others leave it out. In our tests on six compounds, our DFT code and VASP differed by 0.01 eV per atom on average in the coupling's effect on the formation energy.", "The hull is built from a list of measured and predicted phases of these elements, in the same method. Most of those were relaxed by a learned potential and then loosely by DFT, which in a few left the potential's cell as it was.", "In our tests the cohesive energies of 22 transition metals missed by 0.4 eV per atom on average, and a compound carries its elements' errors in proportion.", "The states at the Fermi level are averaged over about 0.1 eV.", "A label such as Pt1 counts that element's sites, in the structure's order.", "The formation energy is relative to fcc Rh, fcc Pt and diamond Ge.", "Our list of phases has no other structure of this formula, so none was compared."], "structure": {"cell": {"a": 3.96, "b": 7.695, "c": 5.947}, "sites": [["Rh", "2a", 0, 0.0726, 0], ["Pt", "2a", 0, 0.3263, 0.3882], ["Pt", "2b", 0.5, 0.1799, 0.6746], ["Pt", "2b", 0.5, 0.4181, 0.0694], ["Ge", "2a", 0, 0.3587, 0.8069], ["Ge", "2b", 0.5, 0.1285, 0.2643]], "relaxed_in": "r²SCAN", "before_relaxation": {"source": "a calculated one from the Alexandria database", "space_group": "Pmc2_1", "cell": {"a": 4.034, "b": 7.785, "c": 5.899}, "sites": [["Rh", "2a", 0, 0.0679, 0], ["Pt", "2a", 0, 0.324, 0.3869], ["Pt", "2b", 0.5, 0.1816, 0.6789], ["Pt", "2b", 0.5, 0.4254, 0.073], ["Ge", "2a", 0, 0.3583, 0.8141], ["Ge", "2b", 0.5, 0.1295, 0.2599]]}}, "values": {"formation_energy_eV_per_atom": -0.398, "energy_above_hull_meV_per_atom": 69, "cohesive_energy_eV_per_atom": 5.44, "band_gap_eV": 0.0, "states_at_fermi_level_per_eV_per_atom": 0.25, "unenhanced_sommerfeld_coefficient_mJ_per_K2_per_mol_of_atoms": 0.58, "density_g_per_cm3": 15.27, "volume_Å3_per_atom": 15.1, "magnetic_order": "none", "formation_energy_with_spin_orbit_eV_per_atom": -0.362, "band_gap_with_spin_orbit_eV": 0.0, "states_at_fermi_level_with_spin_orbit_per_eV_per_atom": 0.26, "dimensions_of_bonding": 3, "is_polar": true, "nearest_neighbours_Å": {"Pt–Ge": 2.43, "Rh–Ge": 2.48}, "neighbours": {"Rh": "5 Ge (1 at 2.48, 2 at 2.56 and 2 at 2.88 Å), 6 Pt at 2.89 to 3.14 Å and 2 Rh at 3.18 Å", "Pt1": "4 Ge (1 at 2.47, 1 at 2.50 and 2 at 2.60 Å), 6 Pt (2 at 2.83, 2 at 2.84 and 2 at 2.99 Å) and 2 Rh at 3.02 and 3.14 Å", "Pt2": "4 Ge (1 at 2.43, 1 at 2.47 and 2 at 2.54 Å), 4 Pt (2 at 2.84, 1 at 2.98 and 1 at 3.16 Å) and 4 Rh (2 at 2.89 and 2 at 2.96 Å)", "Pt3": "5 Ge (1 at 2.51, 2 at 2.56 and 2 at 2.98 Å) and 8 Pt at 2.83 to 3.23 Å", "Ge1": "8 Pt (6 at 2.47 to 2.56 and 2 at 2.98 Å) and 1 Rh at 2.48 Å", "Ge2": "5 Pt at 2.43 to 2.60 Å and 4 Rh (2 at 2.56 and 2 at 2.88 Å)"}, "shortest_distances_of_other_pairs_Å": {"Ge–Ge": 3.57}, "lowest_mixture_of_other_formulas": [{"formula": "Pt2Ge", "space_group": "I4/mmm", "share_of_atoms": 0.5, "formation_energy_eV_per_atom": -0.428, "structure_is_by_analogy": true}, {"formula": "RhPtGe", "space_group": "F-43m", "share_of_atoms": 0.5, "formation_energy_eV_per_atom": -0.507, "structure_is_from": "OQMD"}], "energy_above_that_mixture_meV_per_atom": 69}, "notes_on_the_results": {"notes": ["No lower state came from starting with parallel or opposed spins.", "Its electrons could fill whole bands, but these overlap the next by at least 1.82 eV."]}, "run_times": {"relaxation_and_ground_state": ["The learned potential PET-MAD, first guess at the structure, which DFT may not use (12 atoms): 14 s on 4 vCPUs (AMD EPYC).", "Our DFT code, r²SCAN single point, 7 runs (12 atoms): from 16 s (180 k-points, light settings) to 36 s (200 k-points, spin-polarised, light settings) on 4 vCPUs (AMD EPYC), summing to 3.0 min.", "Our DFT code, r²SCAN single point, 6 runs: from 13 s (12 atoms, 200 k-points, spin-polarised, light settings) to 30 s (24 atoms, 90 k-points, spin-polarised, light settings) on 16 vCPUs (AMD EPYC), summing to 2.3 min.", "Our DFT code, r²SCAN relaxation (12 atoms, 224 k-points, 5 steps): 17 s on 16 vCPUs (AMD EPYC).", "Our DFT code, r²SCAN single point with band energies (12 atoms, 240 k-points, bands at 230 k-points): 23 s on 16 vCPUs (AMD EPYC).", "Our DFT code, r²SCAN single point with density of states (12 atoms, 108 k-points, 864-point k-mesh for the density of states): 19 s on 16 vCPUs (AMD EPYC).", "Our DFT code, r²SCAN+SOC single point with density of states (12 atoms, 108 k-points, 864-point k-mesh for the density of states): 56 s on 16 vCPUs (AMD EPYC).", "Together these used 80 vCPU-minutes."]}}